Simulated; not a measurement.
{"formula": "CaSc3Au4", "space_group": "R-3m", "property": "orbital make-up of the electronic states", "method": {"name": "r²SCAN, with Löwdin's projections of the states", "program": "our DFT code", "known_error": "In our tests on 61 crystals, our DFT code and VASP agreed within 0.05 eV on a centre and 1 point on a share nine times in ten, but another choice of orbitals often changes a share by 10 to 60% of itself, and typically moves a centre by 0.1 eV, or by 0.3 for an early metal's d and 0.7 for a metal's p."}, "notes": ["Our DFT code projects the states on free atoms' orbitals, made orthogonal by Löwdin's method, and our own script averages over energy, so counts and shares are approximate.", "A shell's centre is the mean energy of the middle 80% of its filled states, over all its element's atoms, and its marks are the means around their 10% and 90% points. Its count includes its share of the bonds, so a formally empty shell has one too.", "Energies are from the Fermi level, and states are counted down to −12 eV, or −17 for Sc 3d. A shell may have gaps between its marks, so its centre is a mean and needn't be a level. Weight in a distant band can pull a mark far out, and the centre too.", "Densities of states are of both spins, and are converged to about 5%, except beside narrow peaks and in dips. Those at the Fermi level are averaged over about 0.1 eV, so beside a steep edge they take in its tail.", "The rest of the states lies in shells that aren't named, such as most elements' outer s, or in no orbital, as between the atoms. Most metals' empty p shells aren't projected on, so their neighbours' counts and shares take in part of that weight.", "The empty d shell of Ca is projected on for the shares, and not for the counts.", "The d shells of Ca and Sc are wide enough to take in part of the neighbours' states, so their weight in the filled states and at the Fermi level can be too high.", "These states are calculated without spin–orbit coupling, which would split Au 5d."], "structure": {"cell": {"a": 4.818, "c": 24.237}, "sites": [["Ca", "3a", 0, 0, 0], ["Sc", "3b", 0, 0, 0.5], ["Sc", "6c", 0, 0, 0.2495], ["Au", "6c", 0, 0, 0.1321], ["Au", "6c", 0, 0, 0.3844]], "relaxed_in": "r²SCAN", "starting_structure": "a calculated one from the Alexandria database"}, "values": {"filled_shells": {"Sc 3d": {"electrons_per_atom": 1.9, "centre_eV": -2.36, "lower_mark_eV": -5.7, "upper_mark_eV": -0.2}, "Au 5d": {"electrons_per_atom": 9.6, "centre_eV": -5.1, "lower_mark_eV": -5.9, "upper_mark_eV": -4.1}}, "states_at_the_fermi_level_per_eV_per_atom": 0.53, "mean_states_per_eV_per_atom_in_ranges_from_the_fermi_level": {"−1.5 to 0 eV": 0.51, "−0.3 to 0 eV": 0.62, "0 to 0.3 eV": 0.53, "0 to 1.5 eV": 0.97}, "shares_at_the_fermi_level_percent": {"Sc 3d": 51, "Ca 3d": 9, "Au 5d": 7, "the rest": 33}, "states_at_the_fermi_level_per_eV_per_atom_of_its_element": {"Ca 3d": 0.39, "Sc 3d": 0.72, "Au 5d": 0.077}}, "ground_state": {"method": "r²SCAN", "program": "our DFT code", "energy_above_hull_meV_per_atom": 35, "magnetic_order": "none"}, "notes_on_the_results": {"notes": ["Within 1.5 eV of the Fermi level the density of states, per eV and atom and averaged over about 0.1 eV, is highest (1.44) at +1.40 eV. Within 1.5 eV of the Fermi level it is lowest (0.19) at the lower end of that range."]}, "run_times": {"this_property": ["Our DFT code, r²SCAN single point with density of states, 2 runs (8 atoms, 9×9×9 k-mesh, 16×16×16 k-mesh for the density of states): 25 to 27 s each on 16 vCPUs (AMD EPYC).", "Of these, the runs added for the analysis of the shells (methods run: r²SCAN) used 7.2 vCPU-minutes.", "Of these, the runs added for the analysis of the Fermi level (methods run: r²SCAN) used 6.7 vCPU-minutes.", "A calculation may also rest on runs that weren't added for it."]}}